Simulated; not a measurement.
{"formula": "La6PdAu2C", "space_group": "P2_1/c", "property": "Bader charges", "method": {"name": "r²SCAN, with Bader's analysis of the density", "program": "our DFT code", "known_error": "In our tests on over 100 crystals, our DFT code's and VASP's mean charges of an element differed by 0.01 e in the median, and by about 0.3 e at most, in perchlorates, where our DFT code's match a calculation with all the electrons."}, "notes": ["A Bader charge is not an oxidation state: in a salt it's usually smaller, and in an alloy it also counts how the atoms share the space.", "Our own script averages the atoms' charges, and gives any maximum of the density on a bond between two like atoms of a non-metal or metalloid to those atoms.", "Electrons between the atoms, as in an electride, count as an atom's unless the density has a maximum there.", "The values leave out spin–orbit coupling."], "values": {"mean_charges_e": {"La": 1.27, "Pd": -1.56, "Au": -2.0, "C": -2.05}, "mean_basin_volumes_Å3": {"La": 27.0, "Pd": 31.4, "Au": 39.6, "C": 18.9}}, "structure": {"cell": {"a": 7.061, "b": 7.737, "c": 12.72, "beta": 123.04}, "sites": [["La", "4e", 0.1398, 0.0365, 0.267], ["La", "4e", 0.2645, 0.6736, 0.0669], ["La", "4e", 0.3953, 0.207, 0.0588], ["Pd", "2a", 0, 0, 0], ["Au", "4e", 0.3072, 0.0942, 0.7604], ["C", "2d", 0.5, 0, 0.5]], "relaxed_in": "r²SCAN", "starting_structure": "a calculated one from the Alexandria database"}, "ground_state": {"method": "r²SCAN", "program": "our DFT code", "energy_above_hull_meV_per_atom": 47, "magnetic_order": "none"}, "run_times": {"this_property": ["Our DFT code, r²SCAN single point with Bader charges (20 atoms, 168 k-points): 42 s on 16 vCPUs (Intel Xeon)."]}}